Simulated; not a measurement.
{"formula": "K3Ac2PuO6", "space_group": "C2/m", "property": "relaxed structure and formation energy", "method": {"name": "r²SCAN+U (U = 1 eV on Pu)", "program": "dft", "known_error": "On 18 oxides and halides of Np and Pu in our tests, each left out of the fit of its elements' energies, it missed measured formation enthalpies by 0.04 eV per atom on average, but, partly against estimated enthalpies, it put some halides 0.05 to 0.27 too low."}, "notes": ["A learned potential took the relaxation's first steps, and DFT finished it. No distortion of lower symmetry was looked for, except any that an order of spins or orbitals brings, so the crystal may be unstable against one.", "The values with spin–orbit coupling rest on a further run, with no atom moved and the spins started along c. All the others leave it out.", "The hull is built from a list of measured and predicted phases of these elements, in the same method. Most of those were relaxed by a learned potential and then loosely by DFT, which in a few left the potential's cell as it was.", "The energies of the metals with a U, and of O₂, F₂ and Cl₂, each have a shift that is fitted to measured formation enthalpies.", "The density takes Pu's mass number as 244.", "A label such as K1 counts that element's sites, in the structure's order.", "The formation energy is relative to bcc K, fcc Ac, Pu's fitted energy and O₂'s fitted energy.", "Our list of phases has no other structure of this formula, so none was compared.", "The moments on plutonium are the spins alone, without the orbital moment, which opposes the spin and is usually as large or larger. The real moments on plutonium, and their order, may be quite different, or they may vanish. With five 5f electrons plutonium's real moment is about 1 μB at most, and with six it is zero, so a larger spin here doesn't mean a larger real moment.", "Actinium and plutonium have no stable isotopes, so this crystal is radioactive.", "Its gap is called direct or indirect in the zone of the magnetic cell, which is twice as large as the crystal's primitive cell and folds its bands.", "The formation energy isn't corrected for spin–orbit coupling.", "In our tests on NpO₂ and PuO₂, the gap in r²SCAN+U was 0.9 to 1.4 eV too narrow (against the measured gaps in McCleskey et al., J. Appl. Phys. 113, 013515, 2013).", "With spin–orbit coupling a gap in r²SCAN+U is usually too narrow, so it needn't be nearer the real one than the gap without.", "r²SCAN+U can choose the wrong magnetic order, or give one to a crystal that really has none."], "caution": "Some of these results are doubtful; see the notes after them.", "values": {"formation_energy_eV_per_atom": -2.823, "energy_above_hull_meV_per_atom": 11, "band_gap_eV": 1.56, "gap_is_direct": false, "least_direct_gap_eV": 1.58, "density_g_per_cm3": 6.55, "volume_Å3_per_atom": 19.24, "magnetic_order": "antiferromagnetic", "kind_of_order_is_decided_in_this_method": true, "net_moment_μB_per_formula_unit": 0.0, "band_gap_with_spin_orbit_eV": 1.31, "dimensions_of_bonding": 3, "is_polar": false, "nearest_neighbours_Å": {"Pu–O": 2.41, "Ac–O": 2.53, "K–O": 2.82}, "neighbours": {"K1": "6 O (4 at 2.85 and 2 at 2.96 Å) [KO₆ octahedron, angles 78 to 102°]", "K2": "6 O (2 at 2.82, 2 at 2.86 and 2 at 3.00 Å) [KO₆ octahedron, angles 79 to 100°]", "Ac": "6 O (2 at 2.53 and 4 at 2.54 Å) [AcO₆ octahedron, angles 78 to 99°]", "Pu": "6 O (4 at 2.41 and 2 at 2.42 Å) [PuO₆ octahedron, angles 83 to 97°]", "O1": "1 Pu at 2.42 Å, 2 Ac at 2.53 Å and 3 K (2 at 2.82 and 1 at 2.96 Å)", "O2": "1 Pu at 2.41 Å, 2 Ac at 2.54 Å and 3 K (1 at 2.85, 1 at 2.86 and 1 at 3.00 Å)"}, "shortest_distances_of_other_pairs_Å": {"K–K": 3.64, "Ac–Pu": 3.77, "Ac–Ac": 3.77, "K–Pu": 3.78, "K–Ac": 3.81}, "lowest_mixture_of_other_formulas": [{"formula": "K2PuO3", "space_group": "C2/c", "share_of_atoms": 0.5, "formation_energy_eV_per_atom": -2.594, "structure_is_by_analogy": true}, {"formula": "Ac2O3", "space_group": "P-3m1", "share_of_atoms": 0.417, "formation_energy_eV_per_atom": -3.688, "structure_is_from": "the Materials Project"}, {"formula": "K", "share_of_atoms": 0.083}], "energy_above_that_mixture_meV_per_atom": 11}, "structure": {"cell": {"a": 6.542, "b": 11.299, "c": 6.62, "beta": 109.29}, "sites": [["K", "2a", 0, 0, 0], ["K", "4g", 0, 0.3387, 0], ["Ac", "4h", 0, 0.1667, 0.5], ["Pu", "2d", 0, 0.5, 0.5], ["O", "4i", 0.2449, 0, 0.6952], ["O", "8j", 0.2247, 0.3407, 0.6953]], "relaxed_in": "r²SCAN+U (U = 1 eV on Pu)", "before_relaxation": {"source": "a calculated one from the Alexandria database", "space_group": "C2/m", "cell": {"a": 6.539, "b": 11.336, "c": 6.695, "beta": 108.89}, "sites": [["K", "2a", 0, 0, 0], ["K", "4g", 0, 0.3395, 0], ["Ac", "4h", 0, 0.167, 0.5], ["Pu", "2d", 0, 0.5, 0.5], ["O", "4i", 0.2466, 0, 0.6916], ["O", "8j", 0.2221, 0.3418, 0.6927]]}}, "notes_on_the_results": {"notes": ["The lowest orders that were compared lie within 1 meV per magnetic atom of each other, so in this method the crystal would order only below about 10 K, if at all, unless other pairs of spins couple more strongly.", "Through its 6 O, Ac shares edges with 3 Ac and 3 Pu. Through its 6 O, Pu shares edges with 6 Ac. That count leaves out K.", "Occupations of the f shells' natural orbitals, out of 1 for each spin, with U = 1 eV on Pu: Pu, majority 0.99 × 3, 0.98 × 2, 0.09, 0.06 and minority 0.06, 0.04 × 2, 0.02 × 3, 0.00. These 5f orbitals are found without spin–orbit coupling, which would mix them, so the real states are combinations of them.", "The electrons with a U may settle in several states, and this is the lowest that a search found in this cell."]}, "run_times": {"relaxation_and_ground_state": ["The learned potential PET-OMat, first guess at the structure, which DFT may not use (12 atoms): 14 s on 4 vCPUs (Intel Xeon).", "r²SCAN+U single point, 10 runs (spin-polarised): from 37 s (12 atoms, 36 k-points, light settings) to 2.0 min (24 atoms, 12 k-points, light settings) on 4 vCPUs (Intel Xeon), summing to 11 min.", "r²SCAN+U single point, 5 runs (spin-polarised): from 12 s (24 atoms, 18 k-points, light settings) to 88 s (24 atoms, 96 k-points) on 16 vCPUs (Intel Xeon), summing to 3.2 min.", "r²SCAN+U search for the lowest filling of the orbitals, 2 runs (spin-polarised, light settings): 41 s (24 atoms, 8 k-points) and 50 s (12 atoms, 18 k-points) on 4 vCPUs (Intel Xeon).", "r²SCAN+U relaxation (12 atoms, 36 k-points, spin-polarised, 7 steps): 50 s on 16 vCPUs (Intel Xeon).", "r²SCAN+U single point with band energies, 3 runs (24 atoms, spin-polarised): from 78 s (96 k-points, bands at 29 k-points) to 2.0 min (96 k-points, bands at 116 k-points) on 16 vCPUs (Intel Xeon), summing to 5.1 min.", "r²SCAN+U+SOC single point with band energies (24 atoms, 18 k-points, bands at 12 k-points): 5.1 min on 16 vCPUs (Intel Xeon).", "r²SCAN+U+SOC single point with band energies (24 atoms, 18 k-points, with a search for the band edges over many further k-points): 32 min on 32 vCPUs (Intel Xeon).", "Together these used 21 vCPU-hours."]}}